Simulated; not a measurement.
{"formula": "Ti3AlN", "space_group": "Cmcm", "property": "relaxed structure and formation energy", "method": {"name": "r²SCAN", "program": "dft", "known_error": "On compounds other than oxides and halides in our tests, it missed measured formation enthalpies by 0.06 eV per atom and volumes by 1.6% on average. Its competing phases and elements may have used one too. Put on one zero, their energies agreed within 0.13 meV per atom in nine of ten, but about one magnetic run in fifty ended in another state."}, "notes": ["A learned potential took the relaxation's first steps, and DFT finished it. No distortion of lower symmetry was looked for, except any that an order of spins or orbitals brings, so the crystal may be unstable against one.", "The hull is built from a list of measured and predicted phases of these elements, in the same method. Most of those were relaxed by a learned potential and then loosely by DFT, which in a few left the potential's cell as it was.", "In our tests the cohesive energies of 22 transition metals missed by 0.4 eV per atom on average, and a compound carries its elements' errors in proportion.", "The states at the Fermi level are averaged over about 0.1 eV.", "A label such as Ti1 counts that element's sites, in the structure's order.", "The formation energy is relative to ω-Ti (lower in r²SCAN than its usual form), fcc Al and N₂ molecules."], "structure": {"cell": {"a": 3.057, "b": 10.737, "c": 8.417}, "sites": [["Ti", "4c", 0, 0.036, 0.25], ["Ti", "8f", 0, 0.3749, 0.0353], ["Al", "4c", 0, 0.7482, 0.25], ["N", "4a", 0, 0, 0]], "relaxed_in": "r²SCAN", "before_relaxation": {"source": "a calculated one from the Alexandria database", "space_group": "Cmcm", "cell": {"a": 3.076, "b": 10.764, "c": 8.452}, "sites": [["Ti", "4c", 0, 0.0361, 0.25], ["Ti", "8f", 0, 0.375, 0.0356], ["Al", "4c", 0, 0.7483, 0.25], ["N", "4a", 0, 0, 0]]}}, "values": {"formation_energy_eV_per_atom": -1.087, "energy_above_hull_meV_per_atom": 0, "cohesive_energy_eV_per_atom": 5.57, "band_gap_eV": 0.0, "states_at_fermi_level_per_eV_per_atom": 0.55, "unenhanced_sommerfeld_coefficient_mJ_per_K2_per_mol_of_atoms": 1.3, "density_g_per_cm3": 4.44, "volume_Å3_per_atom": 13.82, "magnetic_order": "none", "dimensions_of_bonding": 3, "is_polar": false, "nearest_neighbours_Å": {"Ti–N": 2.06, "Ti–Al": 2.73}, "neighbours": {"Ti1": "2 N at 2.14 Å (159° apart), 3 Al (2 at 2.74 and 1 at 3.09 Å) and 10 Ti (4 at 2.93, 4 at 3.00 and 2 at 3.06 Å)", "Ti2": "2 N at 2.06 Å (96° apart), 3 Al (2 at 2.73 and 1 at 2.74 Å) and 9 Ti at 2.75 to 3.14 Å", "Al": "9 Ti (4 at 2.73, 4 at 2.74 and 1 at 3.09 Å) and 2 Al at 3.06 Å", "N": "6 Ti (4 at 2.06 and 2 at 2.14 Å) [NTi₆ octahedron, angles 84 to 96°]"}, "lowest_mixture_of_other_formulas": [{"formula": "Ti6Al2N", "space_group": "P-3m1", "share_of_atoms": 0.45, "formation_energy_eV_per_atom": -0.727, "structure_is_by_analogy": true}, {"formula": "Ti2AlN", "space_group": "P6_3/mmc", "share_of_atoms": 0.4, "formation_energy_eV_per_atom": -1.288, "structure_is_from": "the Materials Project"}, {"formula": "Ti2N", "space_group": "P4_2/mnm", "share_of_atoms": 0.15, "formation_energy_eV_per_atom": -1.458, "structure_is_from": "the Materials Project"}], "energy_above_that_mixture_meV_per_atom": -26}, "notes_on_the_results": {"notes": ["Another structure of this formula, one from the Materials Project in space group Pm-3m, lies 55 meV per atom above the crystal.", "The relaxed crystal is itself among the listed phases, one built by analogy with a form of Hf₃AlN.", "No lower state came from starting with parallel or opposed spins."]}, "run_times": {"relaxation_and_ground_state": ["The learned potential PET-MAD, first guess at the structure, which DFT may not use (10 atoms): 10 s on 4 vCPUs (Intel Xeon).", "r²SCAN single point, 9 runs (10 atoms): from 9 s (288 k-points, light settings) to 29 s (288 k-points, spin-polarised, light settings) on 4 vCPUs (AMD EPYC), summing to 2.9 min.", "r²SCAN single point, 3 runs (spin-polarised, light settings): from 10 s to 13 s (both of those: 20 atoms, 144 k-points) on 16 vCPUs (AMD EPYC), summing to 34 s.", "r²SCAN relaxation (10 atoms, 288 k-points, 6 steps): 9 s on 16 vCPUs (AMD EPYC).", "r²SCAN single point with band energies (10 atoms, 432 k-points, bands at 286 k-points): 12 s on 16 vCPUs (AMD EPYC).", "Together these used 27 vCPU-minutes."]}}